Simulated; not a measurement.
{"formula": "Nb2CoPt", "space_group": "P4/mmm", "property": "altermagnetism and spin splitting", "method": {"name": "r²SCAN", "program": "dft", "known_error": "Its classing of a given order agreed with a second analysis for all 137 antiferromagnets in our tests, so it is as sure as the calculated order and structure."}, "notes": ["In the calculated order, spins are opposed in all of the Co–Co pairs at 3.91 Å and in none at 3.97 Å. The real crystal's pattern can be another.", "The values leave out spin–orbit coupling.", "The remaining notes are on the crystal's structure and ground state.", "r²SCAN puts the magnetic metals Cr, Fe and Co too low in energy beside many of their compounds, so one that has been made can seem unstable, most of all where that element is among its competing phases.", "r²SCAN can give a metal moments that are too large, or that the real one lacks, and can choose the wrong order."], "values": {"is_altermagnet": false, "largest_spin_moment_within_a_sphere_μB": 1.43}, "structure": {"cell": {"a": 3.966, "c": 3.914}, "sites": [["Nb", "2e", 0, 0.5, 0.5], ["Co", "1a", 0, 0, 0], ["Pt", "1c", 0.5, 0.5, 0]], "relaxed_in": "r²SCAN", "starting_structure": "a calculated one from the Alexandria database"}, "ground_state": {"method": "r²SCAN", "program": "dft", "energy_above_hull_meV_per_atom": 56, "magnetic_order": "antiferromagnetic"}, "notes_on_the_results": {"notes": ["It isn't an altermagnet, since a translation takes one spin's atoms to the other's, which makes the two spins' bands the same at every k-point. None of the orders that were searched is one."]}}